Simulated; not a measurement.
{"formula": "C10H16O10Zn", "space_group": "P-1", "property": "Bader charges", "method": {"name": "r²SCAN+rVV10, with Bader's analysis of the density", "program": "our DFT code", "known_error": "In our tests on over 100 crystals, our DFT code's and VASP's mean charges of an element differed by 0.01 e in the median, and by about 0.3 e at most, in perchlorates, where our DFT code's match a calculation with all the electrons."}, "notes": ["Sites are numbered by element in the order of the structure's list, and are given only where an element's atoms differ by 0.05 e or more.", "A Bader charge is not an oxidation state: in a salt it's usually smaller, and in an alloy it also counts how the atoms share the space.", "Our own script averages the atoms' charges, and gives any maximum of the density on a bond between two like atoms of a non-metal or metalloid to those atoms.", "The remaining notes are on the crystal's structure and ground state.", "The gap in r²SCAN+rVV10 is typically 20 to 30% too narrow, by our tests."], "values": {"mean_charges_e": {"Zn": 1.44, "H": 0.35, "C": 0.54, "O": -1.25}, "charges_of_unlike_sites_e": {"H1": 0.08, "H2": 0.65, "H3": 0.64, "H4": 0.07, "H5": 0.04, "H6": 0.65, "H7": 0.63, "H8": 0.07, "C1": -0.02, "C2": -0.02, "C3": 1.76, "C4": 0.5, "C5": 0.47, "O1": -1.29, "O2": -1.26, "O3": -1.27, "O4": -1.24, "O5": -1.17}, "mean_basin_volumes_Å3": {"Zn": 8.7, "H": 4.0, "C": 8.4, "O": 15.3}}, "structure": {"cell": {"a": 4.831, "b": 5.537, "c": 11.753, "alpha": 93.95, "beta": 94.43, "gamma": 94.96}, "sites": [["Zn", "1a", 0, 0, 0], ["H", "2i", 0.0392, 0.7013, 0.6462], ["H", "2i", 0.1596, 0.6877, 0.8426], ["H", "2i", 0.2181, 0.362, 0.9251], ["H", "2i", 0.278, 0.727, 0.3897], ["H", "2i", 0.3322, 0.3678, 0.5101], ["H", "2i", 0.3812, 0.9192, 0.8428], ["H", "2i", 0.4484, 0.2875, 0.0196], ["H", "2i", 0.4934, 0.5658, 0.3001], ["C", "2i", 0.0217, 0.8325, 0.5821], ["C", "2i", 0.1891, 0.2057, 0.5063], ["C", "2i", 0.1831, 0.7494, 0.2105], ["C", "2i", 0.2121, 0.038, 0.5891], ["C", "2i", 0.391, 0.7343, 0.3127], ["O", "2i", 0.0366, 0.3913, 0.7951], ["O", "2i", 0.2634, 0.8229, 0.8903], ["O", "2i", 0.2469, 0.9006, 0.1393], ["O", "2i", 0.2531, 0.3177, 1.0047], ["O", "2i", 0.411, 0.0599, 0.6789]], "relaxed_in": "r²SCAN+rVV10", "starting_structure": "a measured one from the Crystallography Open Database"}, "ground_state": {"method": "r²SCAN+rVV10", "program": "our DFT code", "energy_above_hull_meV_per_atom": 148, "magnetic_order": "none"}, "notes_on_the_results": {"notes": ["The remaining notes are on the crystal's structure and ground state.", "Its volume ends 7% smaller than in the measured structure from which it began. The calculation leaves out thermal and zero-point expansion."]}, "run_times": {"this_property": ["Our DFT code, r²SCAN+rVV10 single point with Bader charges (37 atoms, 144 k-points): 26 s on 16 vCPUs (AMD EPYC)."]}}